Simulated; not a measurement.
{"formula": "CaIn2P2", "space_group": "P6_3/mmc", "property": "point defect", "of": {"defect": "N on P's site"}, "method": {"name": "HSE06 supercell at one k-point, with the atoms held where r²SCAN left them after a search in PBEsol, and corrected for its size", "program": "VASP 6.6.1, with our DFT code for the band gap and the permittivities, and pydefect 0.10.1 for the correction", "known_error": "This sort of defect wasn't checked systematically, but donors' levels deeper than 0.1 eV were 0.3 eV from measured ones on average, and anion vacancies' 0.5 eV."}, "notes": ["Charges from +2 to −2 were calculated, in a supercell of 70 atoms whose images lie 10.7 Å apart. There, at one mean-value k-point, away from Γ, VASP relaxed 18 defect structures with PBEsol, and then, with r²SCAN, the best at each charge that the defect held. A relaxation stops, often at its first step in the second functional, once it is predicted to gain under 4 meV more in the first or 8 meV in the second, and that gain is counted. One that runs out of steps may have up to 50 meV left. The size correction (after Kumagai and Oba) uses a static permittivity of 15.9 to 19.5 by axis.", "An electron that might trap itself beside it wasn't sought. Only the nearest neighbours are listed, so longer bonds may be left out."], "caution": "Some of these results are doubtful; see the notes after them.", "structure": {"cell": {"a": 4.048, "c": 17.479}, "sites": [["Ca", "2a", 0, 0, 0], ["In", "4f", "1/3", "2/3", 0.1701], ["P", "4f", "1/3", "2/3", 0.6027]], "relaxed_in": "r²SCAN", "starting_structure": "a measured one from the Crystallography Open Database"}, "values": {"host_band_gap_eV": 1.12, "stable_charges": [0, -1], "transition_levels": [{"charges": "0/-1", "above_valence_band_eV": 1.07, "below_conduction_band_eV": 0.05}]}, "ground_state": {"method": "r²SCAN", "program": "our DFT code", "energy_above_hull_meV_per_atom": 0, "magnetic_order": "none"}, "notes_on_the_results": {"notes": ["VASP then ran HSE06 on three of the defect's structures and on the perfect cell, with the atoms held. Those are the states that were stable in r²SCAN or might become so, and the hybrid hasn't tested any other charge. The valence-band top is the perfect cell's highest level, moved by r²SCAN's step from its k-point to the true top, and the gap of 1.1 eV is HSE06's by our DFT code.", "As the Fermi level rises through the gap, the defect's charge goes from 0 to −1. (0/−1) lies 1.07 eV above the valence-band top and 0.05 eV below the conduction-band bottom. No positive state was found to be stable in the gap.", "Counting from the valence-band top, the study from r²SCAN's energies, in the same gap, has (0/−1) at 0.99 eV; (−1/−2) at 1.10 eV.", "At a charge of 0, it has 3 In at 2.36 Å and 3 Ca at 2.69 Å, where P had 3 In at 2.62 Å and 3 Ca at 2.95 Å. At a charge of −1, with one unpaired electron and 31% of the atoms' spin on one N, it has 3 In at 2.37 to 2.42 Å and 3 Ca at 2.59 to 2.64 Å, where P had 3 In at 2.62 Å and 3 Ca at 2.95 Å, and lies 0.3 Å off the site.", "The level (0/−1) lies so near the conduction-band bottom that the charge −1 may not be stable.", "The remaining notes are on the crystal's structure and ground state.", "At its size, the gap in r²SCAN is typically 20 to 40% too narrow, by our tests, and can be under half the real one."]}, "run_times": {"this_property": ["Our DFT code, r²SCAN single point (10 atoms, 72 k-points): 11 s on 4 vCPUs (Intel Xeon Platinum 8488C).", "Our DFT code, HSE06 single point with band energies (10 atoms, 98 k-points, bands at 3 k-points): 84 s on 16 vCPUs (AMD EPYC).", "Our DFT code, r²SCAN single point with band energies (10 atoms, 98 k-points, bands at 4 k-points): 9 s on 4 vCPUs (AMD EPYC).", "Our DFT code, r²SCAN DFPT Γ-point phonons, permittivity and Born charges with their ground state (10 atoms, 128 k-points, further k-points of its own for the field's response): 95 s on 16 vCPUs (Intel Xeon).", "pydefect, finite-size charge corrections, 20 runs: 2 to 3 s each on 4 vCPUs, summing to 43 s.", "Its runs, timed or not, include those on the perfect crystal, and the semilocal search for the defect's structures."]}}